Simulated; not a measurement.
{"formula": "C11H16O2S5", "space_group": "P2_1", "property": "refractive index and optical absorption", "method": {"name": "r²SCAN+rVV10 by independent particles, moved to HSE06's gap, without excitons, local fields, phonons or spin–orbit coupling", "program": "dft", "known_error": "In our tests on three crystals of molecules or rare-gas atoms the refractive index was 6 to 9% too high, partly because their relaxed cells are denser than the measured ones."}, "notes": ["Local fields, which are strong in a molecule or a molecular ion, would lower the index most along its bonds, and can halve the birefringence, though they hardly changed a carbonate's.", "The onsets rest on HSE06's gap, which is too narrow in such crystals, and leave out excitons, which lower a real edge and so take back much of that error, or reverse it. In our two tests, that gap lay 0.3 and 0.4 eV above the measured edge of absorption.", "Coordinates of k are in the reciprocal axes of the conventional cell.", "The remaining notes are on the crystal's structure and ground state.", "In a crystal of molecules, the gap in r²SCAN+rVV10 was typically 35 to 45% narrower than by G₀W₀ in our tests."], "values": {"refractive_index_at_long_wavelengths": 1.86, "electronic_permittivity": 3.45, "refractive_index_at_589_nm": 1.93, "refractive_index_at_589_nm_by_polarisation": {"along b": 1.83, "at 32° from a": 1.85, "at 39° from c": 2.11}, "birefringence_at_long_wavelengths": 0.199, "birefringence_at_589_nm": 0.274, "abbe_number": 12, "onset_of_direct_absorption_at_1_per_μm_eV": 3.22, "onset_above_band_gap_eV": 0.01, "onset_of_direct_absorption_at_10_per_μm_eV": 3.26, "direct_absorption_at_589_nm_per_μm": 0, "efficiency_of_an_ideal_solar_cell_0.5_μm_thick_by_direct_absorption_percent": 2.7}, "structure": {"cell": {"a": 8.878, "b": 8.186, "c": 10.011, "beta": 96.89}, "sites": [["C", "2a", 0.0707, 0, 0.3465], ["C", "2a", 0.0897, 0.1257, 0.854], ["C", "2a", 0.1331, 0.7349, 0.071], ["C", "2a", 0.1864, 0.6921, 0.6098], ["C", "2a", 0.1893, 0.2808, 0.1781], ["C", "2a", 0.192, 0.1191, 0.3938], ["C", "2a", 0.2106, 0.2504, 0.9035], ["C", "2a", 0.2453, 0.2397, 0.3198], ["C", "2a", 0.2512, 0.6998, 0.9791], ["C", "2a", 0.2782, 0.6913, 0.7471], ["C", "2a", 0.4141, 0.2523, 0.5527], ["H", "2a", 0.0376, 0.1597, 0.7525], ["H", "2a", 0.0322, 0.0179, 0.2401], ["H", "2a", 0.0764, 0.2304, 0.1515], ["H", "2a", 0.079, 0.853, 0.0443], ["H", "2a", 0.1018, 0.7902, 0.6038], ["H", "2a", 0.115, 0.8757, 0.3598], ["H", "2a", 0.141, 0.005, 0.8473], ["H", "2a", 0.1633, 0.373, 0.9108], ["H", "2a", 0.1884, 0.7421, 0.175], ["H", "2a", 0.1826, 0.4128, 0.1636], ["H", "2a", 0.262, 0.7145, 0.533], ["H", "2a", 0.2946, 0.2574, 0.832], ["H", "2a", 0.3115, 0.5849, 1.0062], ["H", "2a", 0.3352, 0.7989, 0.9885], ["H", "2a", 0.3541, 0.5848, 0.759], ["H", "2a", 0.3493, 0.8017, 0.7587], ["O", "2a", 0.0244, 0.6066, 0.059], ["O", "2a", 0.1765, 0.6911, 0.8457], ["S", "2a", 0.0923, 0.5017, 0.5585], ["S", "2a", 0.2819, 0.099, 0.5566], ["S", "2a", 0.3171, 0.1977, 0.0641], ["S", "2a", 0.3954, 0.3526, 0.3997], ["S", "2a", 0.459, 0.7992, 0.318]], "relaxed_in": "r²SCAN+rVV10", "starting_structure": "a measured one from the Crystallography Open Database"}, "ground_state": {"method": "r²SCAN+rVV10", "program": "dft", "energy_above_hull_meV_per_atom": 176, "magnetic_order": "none"}, "notes_on_the_results": {"notes": ["Every transition is moved up by 0.72 eV, which makes the least direct gap 3.22 eV, as in HSE06. That is also its band gap, to within 0.02 eV.", "The transition across r²SCAN+rVV10's least direct gap, at a point near k = (0.4, 0, 0.4), is weak: its Kane energy 2|p|²/m is 0.17 eV, as a mean over polarisations. No transition at that point up to 3.0 eV higher has a mean Kane energy of 1 eV. But absorption is strong just above that gap, so the transition across the least direct gap doesn't describe the edge.", "Some polarisation reaches 1 per μm at 3.22 eV, and at 3.54 eV all of them do, a spread of 0.32 eV. The first polarisation lies at 29° from c and the last at 41° from c, 71° apart.", "Up to 10 eV, the mean ε₂, smoothed by 0.1 eV, has peaks of 2.7 at 3.6 eV, 1.8 at 4.6 eV, 1.3 at 5.6 eV and 2.5 at 6.6 eV.", "The remaining notes are on the crystal's structure and ground state.", "Its volume ends 6% smaller than in the measured structure from which it began. The calculation leaves out thermal and zero-point expansion."]}, "run_times": {"this_property": ["HSE06 single point with band energies (68 atoms, 18 k-points, bands at 8 k-points): 65 s on 32 vCPUs (Intel Xeon).", "r²SCAN+rVV10 single point with independent-particle optics (68 atoms, 24 k-points, 12-point k-mesh for the optics, 272 bands, k·p interpolation between the k-points): 84 s on 16 vCPUs (Intel Xeon).", "r²SCAN+rVV10 single point with independent-particle optics (68 atoms, 24 k-points, 1 k-point for the optics, 89 empty bands): 57 s on 16 vCPUs (Intel Xeon).", "Together these used 72 vCPU-minutes."]}}